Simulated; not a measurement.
{"material": "amorphous W₅₈Co₂₇Ta₁₅", "nominal_atomic_percent": {"Co": 27.0, "Ta": 15.0, "W": 58.0}, "how_its_cells_were_made": "The learned potential PET-OMat-S 1.0 cooled 6 melts of about 100 atoms (starting temperature 2700 to 3000 K) at 21 to 71 K/ps, with its pressure corrected to DFT's, to 45% of their starting temperature, and then to 300 K in a few ps. VASP, in r²SCAN at one k-point, with collinear spin from a ferromagnetic start, then relaxed each glass's atoms and volume at 0 K. So fast a quench leaves more disorder than a real glass has, and the composition may really crystallise or unmix.", "cell": "Number 6 of 6. One cell's values scatter about the glass's.", "atoms_in_the_cell": {"Co": 27, "Ta": 15, "W": 58}, "structure": {"method": "A learned potential's quench, relaxed in r²SCAN by VASP.", "cubic_cell_side_angstrom": 11.453, "positions_angstrom": {"Co": [[7.15, 3.53, 8.24], [2.2, 3.16, 8.72], [6.86, 10.73, 2.78], [0.04, 8.3, 4.28], [6.16, 5.6, 6.83], [5.76, 5.59, 2.07], [10.86, 2.45, 10.46], [4.29, 1.13, 0.16], [4.81, 10.73, 7.27], [9.04, 0.02, 2.47], [5.79, 2.95, 10.39], [9.07, 9.32, 9.0], [2.42, 5.57, 4.59], [9.45, 7.23, 3.2], [1.47, 10.06, 10.35], [11.17, 4.94, 7.32], [4.87, 3.11, 1.19], [8.15, 6.24, 1.47], [5.9, 9.92, 4.75], [4.14, 9.53, 3.04], [4.02, 1.75, 9.3], [9.56, 3.91, 8.77], [10.6, 10.84, 4.5], [8.16, 11.4, 8.93], [4.38, 3.85, 5.71], [6.19, 0.41, 10.33], [8.67, 7.3, 10.69]], "Ta": [[9.88, 3.25, 5.36], [4.64, 0.51, 2.83], [2.76, 8.11, 4.64], [3.22, 4.56, 2.39], [0.52, 3.65, 1.08], [7.27, 3.97, 1.01], [4.7, 4.04, 8.35], [2.93, 8.81, 7.93], [5.62, 10.01, 0.69], [1.5, 8.61, 1.55], [7.98, 2.3, 3.33], [0.07, 2.31, 8.0], [6.17, 1.21, 7.97], [5.09, 6.03, 4.41], [3.6, 8.3, 10.78]], "W": [[1.81, 4.09, 6.43], [6.5, 7.92, 2.91], [2.4, 1.85, 1.86], [3.9, 10.87, 9.74], [6.7, 1.3, 1.04], [5.47, 3.29, 3.43], [9.87, 4.48, 2.57], [5.14, 6.9, 8.9], [5.6, 1.07, 5.28], [10.18, 6.64, 8.93], [0.81, 1.16, 5.55], [7.55, 7.36, 5.41], [0.16, 0.12, 0.88], [10.54, 9.15, 11.02], [8.47, 11.03, 11.43], [1.71, 11.44, 7.99], [4.74, 5.38, 11.18], [8.26, 0.52, 5.24], [8.33, 8.77, 1.28], [10.25, 11.2, 7.0], [0.06, 9.21, 8.37], [6.33, 7.38, 0.02], [1.71, 1.25, 10.49], [2.91, 10.74, 0.87], [10.72, 6.69, 0.77], [1.03, 7.53, 10.05], [0.93, 9.79, 5.92], [2.93, 2.12, 4.39], [10.67, 0.1, 9.66], [8.16, 2.22, 10.19], [9.53, 2.06, 0.99], [8.61, 9.47, 4.23], [0.98, 7.03, 6.78], [2.06, 5.99, 0.39], [1.62, 10.96, 3.36], [9.53, 4.62, 11.14], [9.8, 8.26, 6.48], [0.44, 4.71, 9.9], [10.61, 5.95, 5.03], [7.66, 7.51, 8.19], [7.27, 5.28, 9.78], [7.47, 10.04, 6.83], [8.67, 5.25, 6.95], [3.95, 7.36, 1.88], [2.75, 5.8, 9.13], [0.85, 6.31, 2.84], [8.85, 1.9, 7.51], [5.3, 8.25, 6.57], [6.08, 9.5, 9.25], [3.34, 10.82, 5.4], [0.82, 3.75, 3.86], [10.91, 1.59, 3.22], [3.61, 6.2, 6.69], [3.38, 1.78, 6.94], [7.77, 5.12, 3.89], [10.62, 9.52, 2.31], [3.06, 3.47, 11.0], [6.88, 3.29, 5.85]]}}, "density": {"method": "The volume that VASP's r²SCAN gave after the learned potential's quench.", "known_error": "Against 31 measured amorphous metals it was 3% high on average, and its root-mean-square error in a change was 9%.", "g_per_cm3": 16.5}}